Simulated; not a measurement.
{"material": "amorphous SiO₂/largely crystalline HfO₂ with an oxide layer of 75% Y and 25% Ti", "family": "dipole layers between amorphous silica and largely crystalline hafnia", "design": {"dopant": "Ti", "codopant": "Y", "share": 75}, "added_cations_1e14_per_cm2": {"Ti": 1.81, "Y": 5.44}, "method": "Learned potentials made this structure. NEP89 quenched the two films, and PET-MAD relaxed them, and then, with every mass set to 25 u, melted the middle of the stack at 5000 K, held it at 3200 K for 4.5 ps, cooled it to 1400 K in 9 ps and then to 100 K, and relaxed it. r²SCAN at 500 eV (PAW, Γ point, dipole correction) then relaxed it for up to 12 steps, towards 0.12 eV/Å. Atoms tagged 0 stayed where the potentials put them, and those tagged 2 moved as one body. The undoped stacks' and crystalline oxides' values were calculated beforehand in the DFT code, with the same PAW files. A threshold shift is the vacuum step of a blank, which is the same stack with a layer of HfO₂, less this stack's.", "check_against_measurements": "This method missed its check: for six elements, differences between mean shifts were 0.32 V off, where 0.25 was allowed and predicting no change gives 0.44. That supports a large change's direction, and not its size. The other quantities are unchecked. Measured with Ti alone, in other stacks: about +0.25 V for 1 nm of its oxide (Maeng et al., Applied Physics Letters 96, 082905, 2010). Measured with Y alone, in other stacks: −0.14 V for 0.1 nm of its oxide, and −0.22 V for 0.7 nm (Zheng et al., IEEE Transactions on Electron Devices, 2022).", "limits": "There is no silicon channel, gate metal or fixed charge, and the layer was put at the interface by hand. The potentials have no explicit long-range electrostatics. PET-MAD's energies favour large dipoles more than r²SCAN's do, so it probably exaggerates differences between layers. The slab's free faces can set its gap. The melt's height is fixed by an assumed volume for each oxide, which the added thickness mostly repeats.", "note": "This is one small glass. Its step scatters from glass to glass by 0.6 to 1.2 V, depending on the layer, so only the mean of many is a prediction. A state's shares are as the DFT code divides it among the atoms, and another division would give other shares.", "zero_of_the_shifts": "The blank only adds HfO₂ to HfO₂, which should shift nothing, yet its vacuum step lies 0.26 ± 0.05 V from that of the stack with no layer, for an unknown cause. So the zero of these shifts is unsure by about that much, and those from the blank were mostly more negative than the measured ones. This layer's mean shift is negative from the blank and positive from the stack with no layer, so the calculation doesn't show which way it moves a threshold.", "threshold_shift_of_all_cells_V": {"mean": -0.217, "standard_error": 0.07, "cells": 128, "mean_from_the_stack_with_no_layer": 0.047}, "r2SCAN": {"vacuum_step_hafnia_less_silica_eV": -2.355, "slab_gap_eV": 3.248, "highest_filled_state_shares": {"O": 0.95, "Si": 0.04, "Hf": 0.0, "Y": 0.01, "Ti": 0.0}, "lowest_empty_state_shares": {"O": 0.24, "Si": 0.01, "Hf": 0.03, "Y": 0.02, "Ti": 0.71}, "threshold_shift_V": 0.66, "largest_force_left_eV_per_angstrom": 0.086, "dopants": {"Ti": {"effective_coordination_number": 3.91, "oxygen_bond_angstrom": 1.822, "share_of_its_oxygens_on_Si": 0.12, "share_of_its_oxygens_on_Hf": 0.5}, "Y": {"effective_coordination_number": 5.29, "oxygen_bond_angstrom": 2.278, "share_of_its_oxygens_on_Si": 0.54, "share_of_its_oxygens_on_Hf": 0.33}}, "Si_O_Si_bridges": 42, "oxygens_on_one_Si": 12, "O_O_bonds": 0}, "structure_from_the_learned_potentials": {"cell_angstrom": [10.5, 10.5, 29.0], "elements": "O O O O O Si Si O O O O O O O Si O O Si O O O Si Si Si Si O O Si O O O Si O Si O O O O O O O Si O O O Si O Si O O Si Si O O Si O Si O O Si Si O O O Si O Si O O Si O Si O O O O Hf Hf O Hf Hf O O O O O O O O Hf O O Hf Hf O Hf O Hf Hf O O O Hf O Hf Hf O Hf O Hf O O O O Hf O Hf Hf O Hf O Hf O Hf O O O O O O O O O O O O O O O Hf Hf Hf O O Y O O O Ti Ti Y Y O O Y O Y O Y O O O O O O", "tags": "000100001100000111100001011101001111100100100110101111101101001110011110211212212211111222212122211111211222112122121222111211122212112221212112111111111111111111111", "positions_angstrom": [[8.595, 2.858, 5.12], [7.49, 2.323, 7.43], [4.572, 2.184, 7.715], [2.774, 8.496, 12.577], [8.938, 7.068, 8.371], [7.246, 3.088, 6.021], [4.482, 1.883, 6.125], [7.182, 4.684, 6.304], [7.919, 3.206, 11.906], [4.861, 0.366, 9.399], [0.291, 10.341, 7.785], [3.583, 8.041, 5.668], [9.866, 8.601, 6.078], [5.073, 6.066, 6.232], [10.054, 2.414, 5.722], [10.139, 4.66, 11.62], [1.986, 5.863, 11.907], [4.862, 1.986, 9.295], [3.604, 2.518, 10.171], [5.875, 2.416, 5.441], [7.478, 7.368, 6.27], [3.532, 6.531, 6.272], [8.811, 2.454, 8.352], [4.224, 8.292, 11.914], [6.568, 6.095, 6.807], [8.656, 3.687, 9.327], [2.328, 10.354, 10.217], [3.336, 2.617, 11.769], [2.935, 6.519, 7.793], [3.472, 5.175, 9.876], [10.207, 0.818, 5.384], [3.209, 9.513, 6.256], [3.934, 4.077, 12.228], [9.128, 8.368, 11.143], [8.707, 9.043, 12.539], [4.052, 1.262, 12.379], [9.004, 1.147, 9.27], [2.65, 5.409, 5.458], [6.499, 6.269, 8.428], [6.174, 2.839, 9.858], [4.184, 0.282, 5.88], [2.167, 3.931, 6.0], [0.964, 5.673, 9.498], [8.343, 9.506, 7.897], [10.048, 2.59, 7.332], [7.707, 6.581, 9.445], [6.831, 2.335, 16.535], [9.527, 10.202, 8.794], [7.414, 5.351, 10.564], [0.786, 3.398, 5.296], [3.515, 5.481, 11.483], [9.658, 9.908, 13.528], [9.865, 9.409, 10.148], [4.232, 8.574, 10.302], [0.57, 5.825, 11.088], [2.064, 4.099, 7.634], [3.589, 9.797, 9.409], [0.56, 9.127, 13.738], [1.741, 9.798, 5.66], [7.473, 3.662, 10.448], [8.673, 8.107, 7.102], [3.147, 9.31, 7.858], [10.19, 7.175, 11.357], [7.42, 0.527, 18.735], [4.632, 0.264, 13.58], [3.262, 2.797, 5.595], [2.335, 5.307, 8.705], [7.739, 7.807, 10.501], [5.735, 1.177, 14.354], [5.942, 2.623, 15.13], [4.552, 6.656, 11.947], [0.245, 10.005, 6.194], [3.964, 2.688, 23.813], [5.063, 2.668, 20.195], [10.066, 9.709, 20.049], [1.523, 2.687, 23.874], [8.988, 1.063, 19.758], [2.672, 4.436, 23.448], [9.172, 7.936, 21.859], [1.108, 9.632, 18.441], [0.084, 6.186, 22.349], [9.213, 9.691, 23.81], [2.44, 4.286, 17.98], [5.074, 6.156, 20.222], [2.533, 2.756, 20.045], [5.034, 9.695, 20.138], [9.453, 4.616, 14.284], [9.212, 2.691, 23.812], [6.771, 2.688, 23.867], [2.671, 0.936, 23.447], [6.452, 0.939, 22.049], [7.827, 2.746, 19.901], [7.918, 4.438, 23.441], [3.707, 4.446, 19.746], [1.523, 9.685, 23.872], [0.086, 2.688, 22.343], [9.175, 0.944, 21.856], [1.198, 2.765, 18.542], [3.66, 0.923, 19.746], [10.041, 1.133, 17.992], [10.275, 2.253, 15.453], [7.039, 6.971, 14.018], [2.672, 7.935, 23.45], [4.96, 7.835, 18.278], [1.242, 6.238, 18.072], [5.334, 6.189, 22.339], [6.448, 4.439, 22.05], [7.919, 7.937, 23.442], [4.193, 7.142, 14.96], [6.318, 2.612, 18.5], [3.924, 0.939, 21.862], [6.999, 3.692, 14.483], [6.772, 6.189, 23.865], [3.965, 9.691, 23.819], [9.097, 7.752, 19.738], [3.923, 7.942, 21.862], [3.639, 7.979, 19.753], [7.921, 0.939, 23.439], [1.2, 0.937, 22.058], [0.087, 9.686, 22.343], [10.357, 6.116, 20.164], [9.006, 4.473, 19.663], [10.343, 7.822, 18.171], [5.334, 2.688, 22.34], [3.301, 10.345, 14.397], [4.948, 0.979, 18.18], [10.362, 2.705, 20.136], [1.198, 4.439, 22.062], [1.525, 6.186, 23.88], [3.968, 6.189, 23.816], [2.121, 0.987, 18.294], [6.773, 9.689, 23.867], [2.568, 6.173, 19.69], [2.461, 9.705, 20.037], [9.169, 4.444, 21.857], [3.921, 4.442, 21.86], [9.213, 6.188, 23.821], [4.541, 3.355, 15.417], [1.2, 7.932, 22.061], [6.052, 9.624, 18.096], [5.334, 9.689, 22.344], [6.358, 6.241, 18.564], [7.643, 4.467, 18.076], [6.45, 7.939, 22.05], [7.843, 5.234, 13.033], [6.146, 9.182, 16.188], [1.794, 2.411, 12.214], [1.908, 6.308, 16.245], [10.104, 0.613, 16.122], [5.952, 7.563, 15.268], [3.972, 5.222, 16.219], [10.193, 2.963, 12.924], [6.106, 6.194, 16.53], [5.183, 9.376, 12.797], [1.795, 0.016, 12.267], [8.973, 10.283, 14.964], [8.668, 3.822, 16.065], [7.474, 8.18, 18.636], [2.313, 8.385, 14.872], [5.084, 4.429, 18.252], [0.961, 9.937, 16.388], [7.846, 6.112, 19.988], [10.325, 4.41, 18.021], [10.142, 0.752, 12.74], [2.345, 8.125, 18.104]]}, "structure_after_r2SCAN": {"cell_angstrom": [10.5, 10.5, 29.0], "elements": "O O O O O Si Si O O O O O O O Si O O Si O O O Si Si Si Si O O Si O O O Si O Si O O O O O O O Si O O O Si O Si O O Si Si O O Si O Si O O Si Si O O O Si O Si O O Si O Si O O O O Hf Hf O Hf Hf O O O O O O O O Hf O O Hf Hf O Hf O Hf Hf O O O Hf O Hf Hf O Hf O Hf O O O O Hf O Hf Hf O Hf O Hf O Hf O O O O O O O O O O O O O O O Hf Hf Hf O O Y O O O Ti Ti Y Y O O Y O Y O Y O O O O O O", "tags": "000100001100000111100001011101001111100100100110101111101101001110011110211212212211111222212122211111211222112122121222111211122212112221212112111111111111111111111", "positions_angstrom": [[8.595, 2.858, 5.12], [7.49, 2.323, 7.43], [4.572, 2.184, 7.715], [2.723, 8.465, 12.482], [8.938, 7.068, 8.371], [7.246, 3.088, 6.021], [4.482, 1.883, 6.125], [7.182, 4.684, 6.304], [7.927, 3.179, 11.858], [4.865, 0.351, 9.402], [0.291, 10.341, 7.785], [3.583, 8.041, 5.668], [9.866, 8.601, 6.078], [5.073, 6.066, 6.232], [10.054, 2.414, 5.722], [10.138, 4.624, 11.558], [1.953, 5.847, 11.896], [4.854, 1.969, 9.282], [3.59, 2.501, 10.146], [5.875, 2.416, 5.441], [7.478, 7.368, 6.27], [3.532, 6.531, 6.272], [8.811, 2.454, 8.352], [4.185, 8.247, 11.842], [6.568, 6.095, 6.807], [8.645, 3.704, 9.302], [2.325, 10.344, 10.174], [3.296, 2.578, 11.732], [2.935, 6.519, 7.793], [3.456, 5.133, 9.873], [10.207, 0.818, 5.384], [3.209, 9.513, 6.256], [3.876, 4.039, 12.224], [9.087, 8.347, 11.098], [8.612, 9.031, 12.47], [3.986, 1.212, 12.333], [9.008, 1.149, 9.281], [2.65, 5.409, 5.458], [6.499, 6.269, 8.428], [6.16, 2.829, 9.845], [4.184, 0.282, 5.88], [2.167, 3.931, 6.0], [0.963, 5.711, 9.477], [8.343, 9.506, 7.897], [10.048, 2.59, 7.332], [7.705, 6.57, 9.428], [6.799, 2.226, 16.362], [9.527, 10.202, 8.794], [7.412, 5.34, 10.546], [0.786, 3.398, 5.296], [3.478, 5.445, 11.47], [9.585, 9.872, 13.432], [9.871, 9.388, 10.14], [4.221, 8.536, 10.244], [0.546, 5.816, 11.055], [2.064, 4.099, 7.634], [3.592, 9.784, 9.381], [0.482, 9.085, 13.627], [1.741, 9.798, 5.66], [7.459, 3.65, 10.414], [8.673, 8.107, 7.102], [3.147, 9.31, 7.858], [10.125, 7.138, 11.352], [7.35, 0.4, 18.537], [4.588, 0.194, 13.501], [3.262, 2.797, 5.595], [2.335, 5.307, 8.705], [7.697, 7.809, 10.46], [5.74, 1.099, 14.207], [5.913, 2.546, 14.967], [4.517, 6.62, 11.906], [0.245, 10.005, 6.194], [3.883, 2.542, 23.588], [4.983, 2.526, 19.975], [9.997, 9.573, 19.841], [1.441, 2.541, 23.648], [8.916, 0.936, 19.547], [2.59, 4.29, 23.223], [9.091, 7.79, 21.634], [1.046, 9.478, 18.253], [0.002, 6.04, 22.124], [9.131, 9.545, 23.584], [2.379, 4.154, 17.757], [4.999, 6.022, 20.001], [2.46, 2.627, 19.82], [4.962, 9.55, 19.921], [9.433, 4.579, 14.218], [9.131, 2.544, 23.587], [6.689, 2.542, 23.641], [2.589, 0.79, 23.222], [6.37, 0.793, 21.823], [7.764, 2.62, 19.682], [7.836, 4.292, 23.215], [3.639, 4.312, 19.512], [1.441, 9.538, 23.647], [0.004, 2.542, 22.118], [9.093, 0.798, 21.63], [1.137, 2.632, 18.318], [3.583, 0.79, 19.521], [9.978, 1.026, 17.806], [10.29, 2.192, 15.335], [6.997, 6.955, 13.846], [2.59, 7.789, 23.224], [4.885, 7.694, 18.047], [1.176, 6.093, 17.843], [5.252, 6.042, 22.114], [6.366, 4.293, 21.824], [7.837, 7.791, 23.216], [4.134, 7.056, 14.806], [6.25, 2.476, 18.299], [3.843, 0.793, 21.636], [6.946, 3.649, 14.353], [6.69, 6.043, 23.64], [3.883, 9.545, 23.594], [9.029, 7.62, 19.518], [3.841, 7.796, 21.637], [3.574, 7.832, 19.526], [7.84, 0.793, 23.214], [1.118, 0.791, 21.832], [0.005, 9.54, 22.117], [10.288, 5.979, 19.951], [8.943, 4.347, 19.453], [10.276, 7.68, 17.959], [5.252, 2.542, 22.115], [3.278, 10.27, 14.346], [4.877, 0.846, 17.97], [10.3, 2.57, 19.92], [1.116, 4.293, 21.837], [1.443, 6.04, 23.655], [3.886, 6.042, 23.591], [2.051, 0.851, 18.088], [6.691, 9.543, 23.642], [2.498, 6.031, 19.462], [2.393, 9.564, 19.829], [9.088, 4.298, 21.632], [3.839, 4.296, 21.634], [9.131, 6.041, 23.595], [4.487, 3.22, 15.273], [1.118, 7.786, 21.835], [5.989, 9.497, 17.896], [5.252, 9.543, 22.118], [6.3, 6.115, 18.355], [7.578, 4.36, 17.891], [6.368, 7.793, 21.825], [7.858, 5.215, 12.949], [6.102, 9.095, 16.002], [1.75, 2.374, 12.152], [1.847, 6.185, 16.034], [10.094, 0.536, 15.962], [5.896, 7.478, 15.1], [3.918, 5.117, 15.997], [10.17, 2.927, 12.847], [6.074, 6.074, 16.324], [5.139, 9.318, 12.72], [1.732, -0.018, 12.181], [8.898, 10.228, 14.876], [8.626, 3.722, 15.931], [7.399, 8.057, 18.449], [2.248, 8.298, 14.737], [5.024, 4.301, 18.034], [0.916, 9.809, 16.227], [7.782, 5.987, 19.784], [10.26, 4.279, 17.812], [10.085, 0.727, 12.687], [2.278, 7.984, 17.89]]}, "run_times": ["melt and quench of 2 cells with the learned potential PET-MAD, 64 runs (165 atoms): 2,120 to 9,281 s each on 4 vCPUs (AMD EPYC, Intel Xeon).", "r²SCAN relaxation, 128 runs (165 atoms): 113 to 1,138 s each on 16 vCPUs (AMD EPYC, Intel Xeon).", "HSE06 single point, 4 runs (165 atoms): 720 to 931 s each on 16 vCPUs (Intel Xeon)."]}